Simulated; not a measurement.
{"formula": "C20H10Cl2N2", "space_group": "C2/c", "property": "band gap", "method": {"name": "HSE06, without phonons or spin–orbit coupling, but for the values that name the coupling", "program": "dft", "known_error": ""}, "notes": ["Coordinates of k are in the reciprocal axes of the conventional cell."], "values": {"band_gap_eV": 2.34, "gap_type": "indirect", "valence_top_at": "zone-boundary point k = (0, 1, 0)", "conduction_bottom_at": "zone-boundary point k = (0.5, 0.5, 0)", "least_direct_gap_eV": 2.38, "least_direct_gap_at": "zone-boundary point k = (0.5, 0.5, 0)", "band_gap_with_spin_orbit_eV": 2.34}, "structure": {"cell": {"a": 3.752, "b": 26.011, "c": 14.817, "beta": 95.67}, "sites": [["C", "8f", 0.0621, 0.1892, 0.2062], ["C", "8f", 0.0658, 0.0965, 0.2065], ["C", "8f", 0.0673, 0.0087, 0.2063], ["C", "8f", 0.0691, 0.0868, 0.7056], ["C", "8f", 0.1253, 0.1438, 0.1637], ["C", "8f", 0.1338, 0.0397, 0.6624], ["C", "8f", 0.1438, 0.1324, 0.6606], ["C", "8f", 0.1727, 0.4151, 0.4668], ["C", "8f", 0.2305, 0.3685, 0.424], ["C", "8f", 0.2389, 0.4605, 0.4233], ["H", "8f", 0.073, 0.4163, 0.533], ["H", "8f", 0.1063, 0.1692, 0.6924], ["H", "8f", 0.1761, 0.3324, 0.457], ["H", "8f", 0.1969, 0.4973, 0.4543], ["H", "8f", 0.2202, 0.1436, 0.097], ["N", "8f", 0.1329, 0.0522, 0.1644], ["Cl", "8f", 0.1394, 0.2464, 0.1525]], "relaxed_in": "r²SCAN+rVV10", "starting_structure": "a measured one from the Crystallography Open Database"}, "ground_state": {"method": "r²SCAN+rVV10", "program": "dft", "energy_above_hull_meV_per_atom": 284, "band_gap_eV": 1.78, "magnetic_order": "none"}, "notes_on_the_results": {"notes": ["Spin–orbit coupling doesn't change the gap in r²SCAN on this structure, and so is taken not to change HSE06's.", "The remaining notes are on the crystal's structure and ground state.", "Its volume ends 6% smaller than in the measured structure from which it began. The calculation leaves out thermal and zero-point expansion."]}, "run_times": {"this_property": ["HSE06 single point with band energies (68 atoms, 15 k-points, bands at 6 k-points): 27 s on 32 vCPUs (AMD EPYC).", "r²SCAN single point, 2 runs (68 atoms): 7 s (15 k-points) and 24 s (80 k-points) on 16 vCPUs (AMD EPYC).", "r²SCAN single point with band energies, 3 runs (68 atoms, 15 k-points): from 17 s (bands at 40 k-points) to 28 s (bands at 68 k-points) on 16 vCPUs (AMD EPYC), summing to 69 s.", "r²SCAN+SOC single point with band energies (68 atoms, 15 k-points, with a search for the band edges over many further k-points): 29 s on 16 vCPUs (AMD EPYC).", "Together these used 49 vCPU-minutes.", "Of these, the runs added for a study of the band edges with spin–orbit coupling (methods run: r²SCAN, r²SCAN+SOC) used 34 vCPU-minutes.", "A calculation may also rest on runs that weren't added for it."]}}